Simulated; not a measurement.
{"material": "Pnma Ir₂Si(100) on Pm-3m YZn(100)", "family": "joints between two conductors", "design": {"substrate": "YZn", "film": "Ir2Si", "fit": 1}, "method": "One abrupt interface between two stoichiometric slabs in vacuum, at 0 K, with the film strained to the substrate. Indices are on the axes of each space group's standard setting. Each crystal was relaxed beforehand in r²SCAN+rVV10 in VASP. The learned potential PET-MAD ranked its faces and endings, and with D3 chose the arrangement, and but for magnetic metals and some other magnets set the film's thinning and inner displacements and each slab's far face, which DFT holds as they are. r²SCAN+rVV10 in our DFT code (PAW, 480 eV, dipole correction) relaxed up to 6 Å on each side of the interface, and the same atoms of each slab alone, for up to three pairs of endings. The values are those of the pair with the highest work of separation less the cost of its two cuts, which is the potential's less what the bare slabs gain in DFT.", "check_against_measurements": {"summary": "The works were compared with published values for 30 pairs. The 6 pairs of solid elements, whose values rest on estimated surface energies, were 0.27 J/m² off (root mean square), but the 24 of a metal on a carbide, nitride or boride, mostly measured as liquid drops and then raised by 28% (the median by which the solid metals' calculated surface energies exceed their liquids' measured surface tensions), were 1.3 J/m² too high on average, and their differences hardly beat predicting none (1.15 against 1.26 J/m²). The work functions of 41 faces, nearly all of elements, were 0.31 eV off, and 0.11 eV too low on average. Works between other compounds, and the distance, are unchecked. About a fifth of the library was added after this comparison: most of its magnets, ordered alloys and semimetals, every crystal of over 24 atoms, and those with Pr, Nd or a noble gas.", "properties": {"work of separation": {"bar": "missed, with an error in a change of 1.18 J/m², against a bar of 0.45 and 1.44 for predicting no change", "least_change_taken_as_resolved": "1.45 J/m²"}, "contact potential": {"bar": "missed, with an error in a change of 0.41 eV, against a bar of 0.30 and 0.82 for predicting no change", "least_change_taken_as_resolved": "0.45 eV"}}}, "warnings": ["Nothing tests how far the two crystals would react in time, or whether this interface could be grown. Other faces, endings or oxygen contents can give very different values."], "substrate": {"formula": "YZn", "space_group": "Pm-3m", "lattice_lengths_A": [3.553, 3.553, 3.553], "face": "(100)", "cells_in_the_ending": 1, "outer_planes_before_relaxing": "Y, Zn at 1.8 Å", "on_the_relaxed_bare_face": "each element's outermost atom lies at a depth of 0.0 Å for Y and 1.6 Å for Zn", "bare_work_function_eV": 3.16}, "film": {"formula": "Ir2Si", "space_group": "Pnma", "lattice_lengths_A": [5.265, 3.976, 7.646], "face": "(100)", "cells_in_the_ending": 1, "outer_planes_before_relaxing": "Ir₂, IrSi at 1.1 Å, IrSi at 1.8 Å, Ir₂ at 2.8 Å", "on_the_relaxed_bare_face": "each element's outermost atom lies at a depth of 0.0 Å for Ir and 0.6 Å for Si", "note": "The lattice lengths are the unstrained crystal's, and the bare levels the strained film's.", "bare_work_function_eV": 4.58}, "fit": "2 cells of Ir₂Si(100) on 5 of YZn(100), with [010] along [012], in 63.1 Å² and 100 atoms; the film is strained by +3.9% and −0.1% in the plane and −1.9% along its normal", "values": {"work_of_separation_J_per_m2": 4.84, "shortest_distance_across_A": 2.69, "contact_potential_eV": 1.42}, "standard_errors": {}, "definitions": {"work_of_separation_J_per_m2": "The energy to part the interface into two relaxed slabs, with the film still strained.", "shortest_distance_across_A": "The shortest distance between an atom of the substrate and one of the film.", "contact_potential_eV": "The film's work function less the substrate's, on the bare faces that join."}, "search": ["the learned potential PET-MAD, with D3's dispersion, relaxed 48 placings of 6 pairs of endings, and has a work of separation of 4.99 J/m² for this one", "YZn ends, before relaxing and in one cell of its face, in Y, Zn at 1.8 Å", "Ir₂Si ends, before relaxing and in one cell of its face, in Ir₂, IrSi at 1.1 Å, IrSi at 1.8 Å, Ir₂ at 2.8 Å"], "other_endings": ["in the same DFT with Ir₂Si ending in Ir, IrSi at 1.1 Å, IrSi at 1.8 Å, Ir₂ at 2.8 Å (the cut goes through a plane of Ir₂, and leaves it partly filled, with Ir), which ranks 0.24 J/m² behind: contact potential +1.71 eV and work of separation 4.58 J/m², with a bare work function of 4.86 eV for Ir₂Si and Ir–Zn nearest across (its joined cell's furthest atom, of Y, moved 1.50 Å; less sure, for a rearranged joined cell and the start of a reaction or of mixing)", "in the same DFT with Ir₂Si ending in Ir, IrSi at 0.8 Å, IrSi at 1.5 Å, Ir₂ at 2.5 Å (the cut goes through a plane of Ir₂, and leaves it partly filled, with Ir), which ranks 0.33 J/m² behind: contact potential +1.78 eV and work of separation 4.53 J/m², with a bare work function of 4.94 eV for Ir₂Si and Ir–Zn nearest across (its joined cell's furthest atom, of Ir, moved 2.60 Å; less sure, for a rearranged joined cell)"], "bonding": "shortest distance across 2.69 Å (Ir–Y, the film's atom first); contacts within 1.17 times their covalent radii and 0.7 Å of both atoms' shortest: Ir–Y 30.1 per nm² at 2.69–3.29 Å, Si–Y 7.9 per nm² at 2.98–3.32 Å, Ir–Zn 1.6 per nm² at 3.07 Å", "structure": {"cell_A": [[3.553, 7.106, 0.0], [-7.106, 3.553, 0.0], [0.0, 0.0, 40.32]], "symbols": "Zn Y Zn Y Zn Y Zn Y Zn Y Zn Y Zn Y Zn Y Zn Y Zn Y Zn Y Zn Y Zn Y Zn Y Zn Y Zn Y Zn Y Zn Y Zn Y Zn Y Ir Si Si Ir Ir Ir Ir Si Si Ir Ir Ir Ir Si Si Ir Ir Ir Ir Si Si Ir Ir Ir Ir Si Si Ir Ir Ir Ir Si Si Ir Ir Ir Ir Si Si Ir Ir Ir Ir Si Si Ir Ir Ir Ir Si Si Ir Ir Ir Ir Si Si Ir Ir Ir", "substrate_atoms": 40, "positions_from_the_learned_potential_A": [[-1.78, 5.33, 7.33], [-3.55, 3.55, 8.94], [-1.77, 5.33, 10.73], [-3.55, 3.55, 12.49], [-1.78, 5.33, 14.27], [-3.48, 3.59, 16.06], [-1.55, 5.33, 17.73], [-3.12, 3.8, 19.75], [-1.78, 8.88, 7.33], [-3.55, 7.1, 8.94], [-1.77, 8.88, 10.73], [-3.55, 7.11, 12.49], [-1.78, 8.88, 14.27], [-3.56, 7.11, 16.04], [-1.69, 9.08, 17.75], [-3.68, 7.08, 19.29], [-5.33, 5.33, 7.33], [-3.55, 10.65, 8.94], [-5.33, 5.33, 10.73], [0.0, 0.0, 12.49], [-5.33, 5.33, 14.27], [3.51, 7.09, 16.05], [-5.32, 4.98, 17.94], [3.42, 7.0, 19.64], [1.78, 5.33, 7.33], [-0.0, 3.55, 8.94], [1.78, 5.33, 10.73], [-0.0, 3.55, 12.49], [1.78, 5.33, 14.27], [0.03, 3.45, 16.07], [1.56, 5.41, 17.69], [0.14, 3.31, 19.62], [-1.78, 1.77, 7.33], [-0.0, 7.1, 8.94], [-1.77, 1.78, 10.73], [-0.0, 7.11, 12.49], [-1.78, 1.78, 14.27], [-0.04, 7.17, 16.02], [-1.89, 1.68, 17.93], [-0.37, 7.32, 19.82], [-0.73, 7.52, 32.99], [1.43, 6.43, 32.95], [-2.95, 6.4, 32.64], [1.76, 4.05, 32.34], [-0.56, 5.21, 31.56], [-2.85, 8.57, 31.54], [1.85, 6.22, 30.56], [-0.66, 7.48, 30.6], [-4.9, 7.38, 30.01], [-2.64, 6.25, 29.87], [0.01, 4.92, 29.01], [-3.31, 8.8, 28.87], [-0.7, 7.5, 28.13], [1.62, 6.34, 27.93], [-2.82, 6.34, 27.43], [1.96, 3.94, 27.23], [-0.69, 5.26, 26.48], [-2.63, 8.44, 26.32], [1.76, 6.28, 25.57], [-0.5, 7.4, 25.32], [-5.11, 7.48, 24.8], [-2.56, 6.22, 24.59], [-0.08, 4.96, 23.92], [-3.39, 8.77, 23.85], [-0.66, 7.5, 22.91], [1.43, 6.5, 22.24], [-2.94, 6.23, 22.1], [1.82, 4.15, 22.12], [-0.78, 5.09, 21.4], [-2.71, 8.51, 21.32], [-2.51, 3.96, 32.99], [-0.34, 2.88, 32.95], [-4.72, 2.85, 32.64], [-0.01, 0.49, 32.34], [-2.33, 1.65, 31.56], [-4.62, 5.02, 31.54], [0.07, 2.67, 30.56], [-2.44, 3.92, 30.6], [-6.68, 3.82, 30.01], [-4.42, 2.69, 29.87], [-1.77, 1.37, 29.01], [-5.09, 5.25, 28.87], [-2.48, 3.94, 28.13], [-0.16, 2.78, 27.93], [-4.6, 2.79, 27.43], [0.18, 0.39, 27.23], [-2.47, 1.7, 26.48], [-4.41, 4.93, 26.29], [0.01, 2.67, 25.53], [-2.31, 3.84, 25.36], [-6.75, 3.86, 24.84], [-4.44, 2.67, 24.64], [-1.81, 1.39, 23.91], [-5.05, 5.35, 23.71], [-2.64, 3.94, 22.96], [-0.23, 2.84, 22.69], [-4.53, 2.77, 22.18], [0.15, 0.35, 22.36], [-2.05, 1.7, 21.25], [-5.04, 5.19, 20.99]], "relaxed_positions_A": [[-1.78, 5.33, 7.33], [-3.55, 3.55, 8.94], [-1.77, 5.33, 10.73], [-3.55, 3.55, 12.49], [-1.78, 5.33, 14.27], [-3.47, 3.59, 16.05], [-1.49, 5.31, 17.78], [-3.18, 3.75, 19.72], [-1.78, 8.88, 7.33], [-3.55, 7.1, 8.94], [-1.77, 8.88, 10.73], [-3.55, 7.11, 12.49], [-1.78, 8.88, 14.27], [-3.56, 7.11, 16.01], [-1.7, 9.07, 17.76], [-3.65, 7.05, 19.3], [-5.33, 5.33, 7.33], [-3.55, 10.65, 8.94], [-5.33, 5.33, 10.73], [0.0, 0.0, 12.49], [-5.33, 5.33, 14.27], [3.52, 7.09, 16.01], [-5.34, 4.99, 17.95], [3.44, 6.99, 19.62], [1.78, 5.33, 7.33], [-0.0, 3.55, 8.94], [1.78, 5.33, 10.73], [0.0, 3.55, 12.49], [1.78, 5.33, 14.27], [0.04, 3.45, 16.05], [1.56, 5.42, 17.64], [0.14, 3.32, 19.62], [-1.78, 1.77, 7.33], [-0.0, 7.1, 8.94], [-1.77, 1.78, 10.73], [0.0, 7.11, 12.49], [-1.78, 1.78, 14.27], [-0.05, 7.16, 15.98], [-1.89, 1.66, 17.93], [-0.33, 7.34, 19.8], [-0.76, 7.54, 33.0], [1.41, 6.45, 32.96], [-2.98, 6.42, 32.65], [1.74, 4.06, 32.35], [-0.59, 5.22, 31.57], [-2.88, 8.59, 31.55], [1.82, 6.24, 30.58], [-0.69, 7.49, 30.61], [-4.93, 7.39, 30.03], [-2.67, 6.26, 29.88], [-0.02, 4.94, 29.02], [-3.34, 8.82, 28.88], [-0.73, 7.52, 28.14], [1.59, 6.36, 27.94], [-2.85, 6.36, 27.44], [1.93, 3.96, 27.24], [-0.72, 5.27, 26.49], [-2.64, 8.45, 26.33], [1.74, 6.29, 25.59], [-0.49, 7.4, 25.28], [-5.12, 7.48, 24.84], [-2.58, 6.24, 24.59], [-0.06, 4.96, 23.92], [-3.42, 8.76, 23.87], [-0.62, 7.5, 22.88], [1.43, 6.49, 22.22], [-2.99, 6.25, 22.12], [1.82, 4.15, 22.07], [-0.82, 5.12, 21.38], [-2.69, 8.52, 21.35], [-2.54, 3.98, 33.0], [-0.37, 2.9, 32.96], [-4.75, 2.87, 32.65], [-0.04, 0.51, 32.35], [-2.36, 1.67, 31.57], [-4.65, 5.04, 31.55], [0.04, 2.69, 30.58], [-2.46, 3.94, 30.61], [-6.71, 3.84, 30.03], [-4.45, 2.71, 29.88], [-1.8, 1.39, 29.02], [-5.12, 5.27, 28.88], [-2.51, 3.96, 28.14], [-0.18, 2.8, 27.94], [-4.63, 2.8, 27.44], [0.15, 0.41, 27.24], [-2.49, 1.72, 26.49], [-4.42, 4.93, 26.29], [-0.02, 2.69, 25.56], [-2.31, 3.84, 25.31], [-6.75, 3.86, 24.86], [-4.44, 2.67, 24.62], [-1.79, 1.39, 23.93], [-5.08, 5.39, 23.72], [-2.62, 3.95, 22.93], [-0.21, 2.84, 22.65], [-4.52, 2.77, 22.19], [0.15, 0.33, 22.37], [-2.01, 1.7, 21.26], [-5.05, 5.19, 21.0]], "largest_force_eV_per_A": 0.063}, "run_times": ["structure search with the learned potential PET-MAD and D3 (100 atoms): 352 s on 16 vCPUs (AMD EPYC).", "r²SCAN+rVV10 relaxation of a slab in our DFT code, 7 runs (40 to 100 atoms): 41 to 864 s each on 16 vCPUs (AMD EPYC, Intel Xeon).", "r²SCAN+rVV10 single point of a slab in our DFT code, 7 runs (40 to 100 atoms): 39 to 216 s each on 16 vCPUs (AMD EPYC)."]}